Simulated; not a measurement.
{"formula": "WI2Cl2", "space_group": "Cmmm", "property": "electric field gradients and quadrupole couplings", "method": {"name": "r²SCAN+U+rVV10 (U = 3 eV on W)", "program": "dft", "known_error": "In our tests on 74 crystals, none a known magnet or with a U, 83 quadrupole couplings lay typically 10% from the measured ones, but small ones can be far off, and in four salts with nearly degenerate d orbitals Fe's Mössbauer splittings were mostly 1.6 to 3 times too large."}, "notes": ["The gradients are for atoms at rest. Vzz is the tensor's principal value of largest size. A coupling is the size of eQVzz/h, for the isotope's tabulated quadrupole moment Q (Stone, IAEA, INDC(NDS)-0833, 2021).", "Spin–orbit coupling is left out, which can move the gradients at and beside W and I. In our tests it moved some heavy elements' by next to nothing, and Bi's in Bi₂Se₃ by over half.", "We haven't compared a gradient at W with measurement, so the known error doesn't cover it.", "The gradients are those of the magnetic state, whose order, uneven filling of the orbitals or slight distortion can give a site a gradient or an asymmetry that the structure's symmetry forbids. Where it makes a site's atoms differ, the largest is given. An NQR line leaves out the hyperfine field of that order, which would split it.", "The remaining notes are on the crystal's structure and ground state.", "The magnetic orders were compared without spin–orbit coupling, which is strong on W, and can change which is lowest.", "r²SCAN+U+rVV10 can choose the wrong magnetic order, or give one to a crystal that really has none."], "caution": "Some of these results are doubtful; see the notes after them.", "values": {"sites": {"W": {"Vzz_1e21_V_per_m2": 32.5, "asymmetry": 0.47}, "I": {"Vzz_1e21_V_per_m2": -50.1, "asymmetry": 0.28, "isotope": "127I", "quadrupole_coupling_size_MHz": 834, "highest_NQR_line_MHz": 246}, "Cl": {"Vzz_1e21_V_per_m2": 10.4, "asymmetry": 0.93, "Vzz_axis": "along a (towards a neighbouring W)", "isotope": "35Cl", "quadrupole_coupling_size_MHz": 20.6, "highest_NQR_line_MHz": 11.7}}}, "structure": {"cell": {"a": 8.243, "b": 9.229, "c": 4.031}, "sites": [["W", "2a", 0, 0, 0], ["I", "4j", 0, 0.2115, 0.5], ["Cl", "4g", 0.2832, 0, 0]], "relaxed_in": "r²SCAN+U+rVV10 (U = 3 eV on W)", "starting_structure": "a calculated one, made by putting other elements into a structure from the Materials Project or the Crystallography Open Database and relaxing it with the learned potential PET-OMat"}, "ground_state": {"method": "r²SCAN+U+rVV10", "program": "dft", "energy_above_hull_meV_per_atom": 98, "magnetic_order": "ferromagnetic"}, "notes_on_the_results": {"notes": ["By Löwdin's projections, Cl's p orbital along the axis of Vzz holds 1.69 electrons, and the two across it 1.87 each on average. These counts move charge from anions to cations, so they compare only between sites with like neighbours, and to about 0.03 electron. In our tests an imbalance of under 0.2 electron followed the gradient poorly.", "Where the asymmetry is near 1, Vzz's sign and axis say little.", "The remaining notes are on the crystal's structure and ground state.", "The crystal's relaxation began in space group Immm with 10 atoms in the primitive cell, and ended within 0.03 Å of the higher symmetry of space group Cmmm.", "The gap depends on the magnetic order: on the k-points of the final runs in r²SCAN+U+rVV10, an order with opposed spins at +1.2 meV per W has a gap about 0.4 eV wider than the given order's.", "The electrons with a U may settle in several states, and this is the lowest that a search found in this cell.", "A U works against bonds between atoms of Mo or W, and favours moments in their place. In this crystal, atoms of Mo or W have moments, and their polyhedra share edges or faces. Not all such neighbours really bond. But if these do, their moments, their couplings and the gap may be false, and a form with shorter bonds may be more stable.", "The gap in r²SCAN+U+rVV10 may be too narrow, but a U on Mo or W can also open a gap in a crystal that is really a metal."]}, "run_times": {"this_property": ["r²SCAN+U+rVV10 single point with electric field gradients (10 atoms, 192 k-points, spin-polarised): 30 s on 16 vCPUs (Intel Xeon).", "r²SCAN+U+rVV10 single point (10 atoms, 192 k-points, spin-polarised): 28 s on 16 vCPUs (Intel Xeon).", "Together these used 15 vCPU-minutes."]}}